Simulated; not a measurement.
{"formula": "Cr3Al", "space_group": "Fm-3m", "property": "band gap", "method": {"name": "HSE06, without phonons or spin–orbit coupling", "program": "dft", "known_error": "In our tests HSE06 closed several narrow gaps, of up to 0.3 eV, and an optical one of 0.75 eV. A zero can also be false where the real crystal has a lower symmetry."}, "notes": ["The remaining notes are on the crystal's structure and ground state.", "r²SCAN puts the magnetic metals Cr, Fe and Co too low in energy beside many of their compounds, so one that has been made can seem unstable, most of all where that element is among its competing phases.", "r²SCAN can choose the wrong magnetic order, or give one to a crystal that really has none."], "caution": "The crystal's structure or ground state is in some doubt; see the notes after the results.", "structure": {"cell": {"a": 6.003}, "sites": [["Cr", "4a", 0, 0, 0], ["Cr", "8c", 0.25, 0.25, 0.25], ["Al", "4b", 0.5, 0.5, 0.5]], "relaxed_in": "r²SCAN", "starting_structure": "a calculated one from the Open Quantum Materials Database"}, "values": {"band_gap_eV": 0.0}, "ground_state": {"method": "r²SCAN", "program": "dft", "energy_above_hull_meV_per_atom": 23, "band_gap_eV": 0.14, "magnetic_order": "ferrimagnetic"}, "notes_on_the_results": {"notes": ["The valence and conduction bands overlap, by at least 0.16 eV.", "It isn't counted as a half-metal in HSE06: the minority spin has a gap of 0.19 eV, but the Fermi level lies at or beyond its upper edge.", "The remaining notes are on the crystal's structure and ground state.", "Calculated moments can open a gap as narrow as this crystal's in one that is really a metal, as r²SCAN's do in TaSe₂, though a real gap may also be wider."]}, "run_times": {"this_property": ["HSE06 single point with band energies (4 atoms, 5×5×5 k-mesh, bands at 5 k-points, spin-polarised): 5 s on 16 vCPUs (AMD EPYC).", "HSE06 single point (4 atoms, 5×5×5 k-mesh, spin-polarised): 4 s on 16 vCPUs (AMD EPYC).", "Together these used 2.4 vCPU-minutes."]}}